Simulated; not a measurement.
{"formula": "RbK3Au2Bi2", "space_group": "Pm", "property": "Mössbauer parameters", "of": {"nucleus": "197Au"}, "method": {"name": "r²SCAN+rVV10", "program": "dft", "known_error": "Those of linear gold(I) were 11 to 38% too small, and those of square-planar gold(III) up to 1.9 mm/s off, most of all where the measured one is near zero."}, "notes": ["Spin–orbit coupling is left out, which can move the gradients at and beside Au and Bi. In our tests it moved some heavy elements' by next to nothing, and Bi's in Bi₂Se₃ by over half.", "The line was fitted to shifts from −1.47 to +2.45 mm/s, so one outside that range may be further off.", "The remaining notes are on the crystal's structure and ground state.", "Without spin–orbit coupling, the gap in r²SCAN+rVV10 of a compound of Pb, Bi or Po can be far wider than the real one, as it is in PbTe and Bi₂Te₃.", "With spin–orbit coupling a gap in r²SCAN+rVV10 is usually too narrow, so it needn't be nearer the real one than the gap without."], "values": {"sites": {"Au": {"isomer_shift_mm_per_s": null, "quadrupole_splitting_mm_per_s": -4.58, "Vzz_1e21_V_per_m2": -43.2, "asymmetry": 0.01, "Vzz_axis": "towards a neighbouring Bi"}}}, "structure": {"cell": {"a": 6.467, "b": 6.666, "c": 6.852, "beta": 107.37}, "sites": [["Rb", "1a", 0, 0, 0], ["K", "1a", 0.3486, 0, 0.6732], ["K", "1b", 0.6631, 0.5, 0.6196], ["K", "1b", 1.0147, 0.5, 0.2912], ["Au", "2c", 0.5136, 0.2555, 0.1447], ["Bi", "1a", 0.7695, 0, 0.4291], ["Bi", "1b", 0.2392, 0.5, 0.8603]], "relaxed_in": "r²SCAN+rVV10", "starting_structure": "a calculated one from the Open Quantum Materials Database"}, "ground_state": {"method": "r²SCAN+rVV10", "program": "dft", "energy_above_hull_meV_per_atom": 3, "magnetic_order": "none"}, "notes_on_the_results": {"notes": ["The parameters are for atoms at rest. Velocities are for the γ ray of 77.3 keV. The splitting has the sign of eQVzz, for the ground level's tabulated quadrupole moment Q of +547 mb (Stone, IAEA, INDC(NDS)-0833, 2021).", "At Au the isomer shift comes out as +3.58 mm/s.", "By Löwdin's projections in the DFT code, Au's d orbitals hold 9.81 electrons, and dxy + dx²−y² − (dxz + dyz)/2 − dz² is +0.13, with z along the axis of Vzz. These counts move charge from anions to cations, so they compare only between sites with like neighbours, and to about 0.03 electron. A positive imbalance makes Vzz more positive, but uneven p orbitals, which aren't counted, often outweigh it.", "The isomer shift is against a source in Pt, from the density at the nucleus by a straight line that is fitted to the measured shifts of 12 sites. It misses those by nearly a fifth of their range, so the shift isn't given as a value."]}, "run_times": {"this_property": ["r²SCAN+rVV10 single point with electric field gradients (8 atoms, 150 k-points): 36 s on 4 vCPUs (Intel Xeon).", "r²SCAN+rVV10 single point (8 atoms, 150 k-points): 68 s on 4 vCPUs (Intel Xeon).", "Together these used 6.9 vCPU-minutes."]}}